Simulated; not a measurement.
{"formula": "Sr3InCrO6", "space_group": "R-3c", "property": "electric field gradients and quadrupole couplings", "method": {"name": "r²SCAN+U (U = 1 eV on Cr)", "program": "dft", "known_error": "In our tests on 74 crystals, none a known magnet or with a U, 83 quadrupole couplings lay typically 10% from the measured ones, but small ones can be far off, and in four salts with nearly degenerate d orbitals Fe's Mössbauer splittings were mostly 1.6 to 3 times too large."}, "notes": ["The gradients are for atoms at rest. Vzz is the tensor's principal value of largest size. A coupling is the size of eQVzz/h, for the isotope's tabulated quadrupole moment Q (Stone, IAEA, INDC(NDS)-0833, 2021).", "Spin–orbit coupling is left out, which can move the gradients at and beside In. In our tests it moved some heavy elements' by next to nothing, and Bi's in Bi₂Se₃ by over half.", "The gradients are those of the magnetic state, whose order, uneven filling of the orbitals or slight distortion can give a site a gradient or an asymmetry that the structure's symmetry forbids. Where it makes a site's atoms differ, the largest is given. An NQR line leaves out the hyperfine field of that order, which would split it.", "The remaining notes are on the crystal's structure and ground state.", "In our tests on oxides, the gap in r²SCAN with a U missed measured ones by 0.5 eV on average, and was about as often too wide as too narrow.", "r²SCAN+U can choose the wrong magnetic order, or give one to a crystal that really has none."], "values": {"sites": {"Sr": {"Vzz_1e21_V_per_m2": 4.8, "asymmetry": 0.14, "isotope": "87Sr", "quadrupole_coupling_size_MHz": 35.4, "highest_NQR_line_MHz": 5.89}, "In": {"Vzz_1e21_V_per_m2": -10.4, "asymmetry": 0.0, "Vzz_axis": "along c", "isotope": "115In", "quadrupole_coupling_size_MHz": 194, "highest_NQR_line_MHz": 32.4}, "Cr": {"Vzz_1e21_V_per_m2": -0.31, "asymmetry": 0.0, "isotope": "53Cr", "quadrupole_coupling_size_MHz": 1.13, "highest_NQR_line_MHz": 0.565}, "O": {"Vzz_1e21_V_per_m2": -3.67, "asymmetry": 0.64, "isotope": "17O", "quadrupole_coupling_size_MHz": 2.27, "highest_NQR_line_MHz": 0.637}}}, "structure": {"cell": {"a": 9.693, "c": 11.169}, "sites": [["Sr", "18e", 0.3661, 0, 0.25], ["In", "6a", 0, 0, 0.25], ["Cr", "6b", 0, 0, 0], ["O", "36f", 0.0207, 0.1729, 0.3886]], "relaxed_in": "r²SCAN+U (U = 1 eV on Cr)", "starting_structure": "a calculated one from the Materials Cloud three-dimensional crystals database, as copied in the data set Massive Atomic Diversity"}, "ground_state": {"method": "r²SCAN+U", "program": "dft", "energy_above_hull_meV_per_atom": 0, "magnetic_order": "antiferromagnetic"}, "notes_on_the_results": {"notes": ["By Löwdin's projections, In's p orbital along the axis of Vzz holds 0.45 electrons, and the two across it 0.41 each on average. These counts move charge from anions to cations, so they compare only between sites with like neighbours, and to about 0.03 electron. So small an imbalance says little about the gradient."]}, "run_times": {"this_property": ["r²SCAN+U single point with electric field gradients (22 atoms, 128 k-points, spin-polarised): 28 s on 16 vCPUs (Intel Xeon).", "r²SCAN+U single point (22 atoms, 128 k-points, spin-polarised): 16 s on 16 vCPUs (AMD EPYC).", "Together these used 12 vCPU-minutes."]}}